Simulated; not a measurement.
{"material": "amorphous SiO₂/largely crystalline HfO₂ with an oxide layer of 75% Ho and 25% Nb", "family": "dipole layers between amorphous silica and largely crystalline hafnia", "design": {"dopant": "Nb", "codopant": "Ho", "share": 75}, "added_cations_1e14_per_cm2": {"Ho": 5.44, "Nb": 1.81}, "method": "Learned potentials made this structure. NEP89 quenched the two films, and PET-MAD relaxed them, and then, with every mass set to 25 u, melted the middle of the stack at 5000 K, held it at 3200 K for 4.5 ps, cooled it to 1400 K in 9 ps and then to 100 K, and relaxed it. r²SCAN in our DFT code at 500 eV (PAW, Γ point, dipole correction) then relaxed it for up to 12 steps, towards 0.12 eV/Å. Atoms tagged 0 stayed where the potentials put them, and those tagged 2 moved as one body. The undoped stacks' and crystalline oxides' values were calculated beforehand in our DFT code, with the same PAW files. A threshold shift is the vacuum step of a blank, which is the same stack with a layer of HfO₂, less this stack's. The learned potential is poor for open 4f shells, so it melted Y in place of Ho, and only the DFT relaxation tells the two apart. There Ho is trivalent, with its 4f electrons held in the core, so their levels are left out of the gap.", "check_against_measurements": "This method missed its check: for six elements, differences between mean shifts were 0.32 V off, where 0.25 was allowed and predicting no change gives 0.44. That supports a large change's direction, and not its size. The other quantities are unchecked. No measured shift was compared for Ho. No measured shift was compared for Nb.", "limits": "There is no silicon channel, gate metal or fixed charge, and the layer was put at the interface by hand. The potentials have no explicit long-range electrostatics. PET-MAD's energies favour large dipoles more than r²SCAN's do, so it probably exaggerates differences between layers. The slab's free faces can set its gap. The melt's height is fixed by an assumed volume for each oxide, which the added thickness mostly repeats.", "note": "This is one small glass. Its step scatters from glass to glass by 0.6 to 1.2 V, depending on the layer, so only the mean of many is a prediction. A state's shares are as our DFT code divides it among the atoms, and another division would give other shares.", "caution": "Some of these results are doubtful; see the notes after them.", "zero_of_the_shifts": "The blank only adds HfO₂ to HfO₂, which should shift nothing, yet its vacuum step lies 0.26 ± 0.05 V from that of the stack with no layer, for an unknown cause. So the zero of these shifts is unsure by about that much, and those from the blank were mostly more negative than the measured ones.", "threshold_shift_of_all_cells_V": {"mean": -0.393, "standard_error": 0.077, "cells": 127, "mean_from_the_stack_with_no_layer": -0.137}, "r2SCAN": {"vacuum_step_hafnia_less_silica_eV": -2.309, "slab_gap_eV": 2.821, "highest_filled_state_shares": {"O": 0.95, "Si": 0.01, "Hf": 0.0, "Ho": 0.03, "Nb": 0.0}, "lowest_empty_state_shares": {"O": 0.35, "Si": 0.0, "Hf": 0.09, "Ho": 0.0, "Nb": 0.56}, "threshold_shift_V": 0.691, "largest_force_left_eV_per_angstrom": 0.503, "dopants": {"Ho": {"effective_coordination_number": 4.41, "oxygen_bond_angstrom": 2.216, "share_of_its_oxygens_on_Si": 0.57, "share_of_its_oxygens_on_Hf": 0.39}, "Nb": {"effective_coordination_number": 4.27, "oxygen_bond_angstrom": 1.912, "share_of_its_oxygens_on_Si": 0.2, "share_of_its_oxygens_on_Hf": 0.8}}, "Si_O_Si_bridges": 40, "oxygens_on_one_Si": 16, "O_O_bonds": 0}, "structure_from_the_learned_potentials": {"cell_angstrom": [10.5, 10.5, 30.0], "elements": "O O O O O O Si Si O Si Si O Si Si O O O Si O O O O O Si O Si O O O O O O Si O O Si Si Si O Si O O O O Si O O O Si O O Si Si Si O Si O O O Si O Si O O O Si O O O Si O O O Hf O Hf O O Hf O O O O O Hf Hf O O O O O O Hf O Hf O O O O Hf O O O O O O Hf Hf Hf Hf O O Hf O O O Hf Hf O O O Hf O O O Hf Hf Hf O Hf O O O Hf Hf O O Hf O O O O O Hf O Ho O Ho O O O Ho Ho Nb O O O Ho O O Ho O O Nb O O", "tags": "0100101101011100000011111000011001011101100101010000111000100011111111112112211222121222121121121111222111121211222221222121222221211211121121111111111111111111111111", "positions_angstrom": [[6.141, 8.973, 7.677], [10.398, 4.292, 14.037], [9.391, 1.949, 9.437], [10.166, 5.298, 6.631], [0.89, 7.62, 10.154], [6.963, 2.756, 8.789], [8.354, 3.183, 9.501], [2.251, 2.142, 12.478], [1.742, 6.793, 5.859], [4.411, 8.715, 10.888], [8.683, 5.002, 7.237], [9.075, 0.332, 11.535], [8.909, 3.751, 13.868], [1.162, 9.197, 16.372], [5.403, 3.307, 6.831], [3.148, 7.397, 8.035], [1.824, 9.548, 8.36], [3.17, 6.574, 6.631], [3.683, 3.306, 8.809], [4.172, 9.455, 9.426], [5.778, 9.132, 11.705], [3.296, 1.166, 13.138], [9.607, 5.842, 11.046], [3.021, 3.94, 10.256], [4.604, 7.166, 10.431], [0.199, 6.823, 6.381], [8.494, 9.266, 6.953], [4.538, 7.1, 5.902], [6.724, 8.22, 5.381], [4.327, 4.654, 11.015], [2.347, 3.628, 13.238], [7.877, 6.436, 7.015], [0.592, 8.653, 8.947], [2.553, 2.566, 10.947], [10.077, 9.801, 9.43], [9.044, 0.408, 9.919], [0.742, 6.259, 11.06], [6.244, 8.307, 13.079], [7.638, 0.006, 9.191], [8.198, 5.152, 11.477], [5.536, 9.118, 14.385], [3.407, 5.007, 6.882], [8.854, 4.558, 8.81], [1.764, 5.06, 10.415], [5.357, 8.448, 6.32], [8.111, 4.932, 13.102], [4.016, 9.436, 6.662], [6.559, 0.325, 16.546], [8.147, 7.855, 6.171], [7.968, 3.675, 6.551], [6.979, 1.038, 6.844], [7.304, 10.127, 7.664], [6.817, 4.066, 15.907], [5.332, 5.768, 10.296], [7.814, 7.998, 17.179], [4.506, 4.257, 7.798], [0.11, 7.644, 7.783], [5.345, 5.358, 8.711], [7.842, 8.177, 13.17], [3.329, 9.028, 8.11], [9.567, 7.525, 5.403], [6.842, 2.643, 7.179], [8.147, 3.588, 11.025], [9.642, 10.424, 14.108], [3.214, 8.911, 11.939], [9.737, 0.975, 12.888], [3.562, 2.956, 17.517], [2.522, 8.869, 17.247], [6.86, 5.823, 10.859], [1.397, 3.984, 14.517], [0.931, 6.752, 12.572], [8.848, 2.277, 13.253], [10.359, 3.623, 24.617], [3.275, 9.253, 19.264], [10.432, 5.523, 20.804], [10.358, 10.314, 23.091], [5.108, 9.195, 22.804], [6.848, 0.519, 20.901], [5.12, 6.8, 20.385], [5.107, 6.473, 22.605], [5.108, 3.944, 22.795], [6.856, 3.624, 24.614], [3.417, 5.29, 21.0], [8.608, 9.199, 22.798], [4.989, 1.299, 20.54], [6.858, 5.062, 23.085], [10.36, 6.43, 24.556], [10.356, 1.18, 24.568], [3.335, 0.738, 16.203], [1.607, 9.194, 22.8], [2.364, 5.695, 18.789], [3.462, 7.839, 20.798], [1.607, 7.721, 24.188], [1.58, 3.148, 18.999], [3.539, 4.006, 19.288], [8.609, 3.949, 22.802], [1.348, 2.698, 15.466], [3.348, 0.016, 20.963], [4.863, 8.147, 18.706], [1.742, 1.887, 17.171], [5.116, 1.223, 22.607], [8.608, 6.476, 22.602], [3.355, 8.87, 24.619], [8.849, 0.305, 18.654], [7.33, 5.334, 16.817], [10.352, 0.049, 20.861], [6.795, 4.363, 18.849], [1.608, 2.475, 24.193], [4.963, 1.429, 17.072], [5.107, 7.723, 24.191], [6.825, 5.246, 20.888], [8.249, 3.039, 19.386], [10.36, 5.06, 23.085], [3.358, 6.427, 24.56], [1.612, 6.471, 22.602], [10.356, 8.871, 24.615], [3.358, 10.308, 23.09], [10.435, 9.575, 18.942], [6.857, 6.43, 24.559], [6.858, 8.872, 24.617], [8.609, 1.228, 22.607], [1.541, 1.616, 20.567], [1.61, 3.942, 22.798], [5.466, 6.882, 13.121], [3.359, 3.621, 24.616], [3.359, 5.06, 23.086], [8.607, 7.726, 24.187], [5.109, 2.476, 24.189], [3.36, 1.179, 24.56], [8.67, 1.325, 20.424], [1.604, 1.221, 22.61], [4.605, 0.394, 18.742], [5.069, 5.425, 18.856], [6.858, 10.314, 23.092], [10.132, 3.939, 18.946], [1.661, 0.423, 18.926], [10.472, 5.417, 17.521], [8.608, 2.476, 24.194], [5.465, 2.964, 19.559], [9.438, 6.714, 15.17], [6.862, 1.181, 24.568], [0.43, 0.102, 16.755], [10.131, 2.504, 17.527], [1.769, 6.57, 20.508], [4.222, 6.907, 15.887], [9.934, 8.116, 13.537], [6.881, 7.789, 20.663], [3.416, 9.734, 13.865], [8.461, 5.665, 18.991], [1.423, 8.324, 19.606], [8.209, 3.413, 15.324], [4.208, 5.569, 14.092], [5.764, 8.43, 16.566], [9.026, 6.62, 16.891], [9.391, 8.105, 19.871], [0.096, 8.165, 17.169], [0.742, 1.514, 12.564], [8.716, 1.058, 16.491], [3.312, 2.573, 20.756], [2.151, 5.246, 15.159], [2.276, 6.572, 16.827], [10.307, 2.624, 20.68], [1.435, 8.783, 14.856], [8.406, 6.749, 20.582], [6.442, 3.041, 17.137], [5.633, 4.199, 14.892]]}, "structure_after_r2SCAN": {"cell_angstrom": [10.5, 10.5, 30.0], "elements": "O O O O O O Si Si O Si Si O Si Si O O O Si O O O O O Si O Si O O O O O O Si O O Si Si Si O Si O O O O Si O O O Si O O Si Si Si O Si O O O Si O Si O O O Si O O O Si O O O Hf O Hf O O Hf O O O O O Hf Hf O O O O O O Hf O Hf O O O O Hf O O O O O O Hf Hf Hf Hf O O Hf O O O Hf Hf O O O Hf O O O Hf Hf Hf O Hf O O O Hf Hf O O Hf O O O O O Hf O Ho O Ho O O O Ho Ho Nb O O O Ho O O Ho O O Nb O O", "tags": "0100101101011100000011111000011001011101100101010000111000100011111111112112211222121222121121121111222111121211222221222121222221211211121121111111111111111111111111", "positions_angstrom": [[6.141, 8.973, 7.677], [10.435, 4.478, 14.494], [9.391, 1.949, 9.437], [10.166, 5.298, 6.631], [0.892, 7.641, 10.174], [6.963, 2.756, 8.789], [8.347, 3.181, 9.496], [2.307, 2.112, 12.39], [1.742, 6.793, 5.859], [4.474, 8.73, 10.875], [8.683, 5.002, 7.237], [9.164, 0.366, 11.558], [9.151, 3.824, 13.772], [1.314, 9.226, 16.192], [5.403, 3.307, 6.831], [3.148, 7.397, 8.035], [1.824, 9.548, 8.36], [3.17, 6.574, 6.631], [3.683, 3.306, 8.809], [4.172, 9.455, 9.426], [5.907, 9.133, 11.578], [3.546, 1.407, 13.064], [9.61, 5.823, 10.941], [3.008, 3.925, 10.226], [4.589, 7.152, 10.487], [0.199, 6.823, 6.381], [8.494, 9.266, 6.953], [4.538, 7.1, 5.902], [6.724, 8.22, 5.381], [4.31, 4.64, 11.014], [2.026, 3.62, 13.006], [7.877, 6.436, 7.015], [0.592, 8.653, 8.947], [2.502, 2.526, 10.843], [10.077, 9.801, 9.43], [9.05, 0.41, 9.923], [0.743, 6.221, 10.99], [6.418, 8.444, 12.996], [7.638, 0.006, 9.191], [8.209, 5.158, 11.428], [5.629, 9.24, 14.259], [3.407, 5.007, 6.882], [8.854, 4.558, 8.81], [1.767, 5.059, 10.33], [5.357, 8.448, 6.32], [8.286, 4.991, 13.067], [4.016, 9.436, 6.662], [6.791, 0.243, 16.417], [8.147, 7.855, 6.171], [7.968, 3.675, 6.551], [6.979, 1.038, 6.844], [7.304, 10.127, 7.664], [7.052, 3.927, 15.727], [5.32, 5.757, 10.296], [7.906, 7.822, 17.103], [4.506, 4.257, 7.798], [0.11, 7.644, 7.783], [5.345, 5.358, 8.711], [8.027, 8.421, 13.084], [3.329, 9.028, 8.11], [9.567, 7.525, 5.403], [6.842, 2.643, 7.179], [8.064, 3.6, 11.004], [9.566, 10.857, 14.227], [3.35, 8.986, 11.99], [9.934, 1.071, 12.822], [3.849, 2.89, 17.412], [2.686, 8.849, 17.023], [6.851, 5.834, 10.86], [1.516, 4.112, 14.455], [0.906, 6.658, 12.524], [9.563, 2.634, 12.814], [10.633, 3.662, 24.447], [3.502, 9.269, 19.104], [10.693, 5.571, 20.654], [10.631, 10.352, 22.921], [5.382, 9.234, 22.634], [7.118, 0.533, 20.748], [5.38, 6.823, 20.19], [5.381, 6.512, 22.435], [5.382, 3.982, 22.625], [7.13, 3.663, 24.444], [3.696, 5.312, 20.832], [8.881, 9.237, 22.628], [5.261, 1.305, 20.364], [7.132, 5.101, 22.915], [10.634, 6.468, 24.386], [10.629, 1.219, 24.398], [3.564, 0.693, 16.02], [1.881, 9.232, 22.63], [2.653, 5.699, 18.622], [3.715, 7.86, 20.625], [1.881, 7.76, 24.018], [1.84, 3.175, 18.836], [3.828, 4.006, 19.124], [8.882, 3.987, 22.632], [1.744, 2.843, 15.408], [3.619, 0.026, 20.803], [5.07, 8.158, 18.513], [1.98, 1.9, 17.042], [5.389, 1.261, 22.437], [8.882, 6.514, 22.432], [3.629, 8.908, 24.448], [9.115, 0.331, 18.496], [7.763, 5.122, 16.592], [10.623, 0.072, 20.705], [7.074, 4.347, 18.663], [1.882, 2.513, 24.023], [5.203, 1.368, 16.88], [5.381, 7.761, 24.021], [7.1, 5.271, 20.715], [8.509, 3.041, 19.216], [10.634, 5.099, 22.915], [3.632, 6.466, 24.39], [1.886, 6.509, 22.432], [10.63, 8.909, 24.445], [3.632, 10.346, 22.92], [10.678, 9.607, 18.782], [7.131, 6.469, 24.389], [7.132, 8.91, 24.447], [8.883, 1.267, 22.437], [1.803, 1.647, 20.404], [1.884, 3.98, 22.628], [5.796, 6.954, 13.135], [3.633, 3.66, 24.445], [3.633, 5.098, 22.915], [8.881, 7.764, 24.017], [5.383, 2.515, 24.019], [3.634, 1.218, 24.39], [8.931, 1.34, 20.247], [1.878, 1.26, 22.44], [4.854, 0.39, 18.579], [5.361, 5.427, 18.672], [7.132, 10.352, 22.922], [10.386, 3.948, 18.738], [1.93, 0.428, 18.782], [10.759, 5.491, 17.349], [8.882, 2.514, 24.024], [5.756, 2.987, 19.446], [9.577, 6.935, 14.993], [7.136, 1.22, 24.397], [0.666, 0.152, 16.625], [10.375, 2.55, 17.334], [2.037, 6.579, 20.331], [4.464, 6.911, 15.804], [10.121, 8.2, 13.345], [7.135, 7.802, 20.489], [3.548, 9.978, 13.831], [8.735, 5.652, 18.818], [1.663, 8.307, 19.408], [8.265, 3.083, 14.976], [4.495, 5.668, 14.031], [5.968, 8.457, 16.409], [9.268, 6.635, 16.709], [9.636, 8.122, 19.703], [0.231, 8.237, 17.007], [1.032, 1.093, 12.564], [8.925, 1.07, 16.249], [3.582, 2.581, 20.589], [2.408, 5.365, 14.927], [2.521, 6.591, 16.691], [10.568, 2.647, 20.498], [1.499, 8.925, 14.639], [8.666, 6.75, 20.4], [6.678, 2.949, 16.986], [5.804, 4.228, 14.824]]}, "notes_on_the_results": {"known_limit": "Where our DFT code holds a lanthanide's 4f shell in the core, it uses pslibrary's PAW files with an added f projector. That projector was set by agreement with VASP, so a repeat in VASP isn't wholly independent. "}, "run_times": ["melt and quench of 2 cells with the learned potential PET-MAD, 64 runs (166 atoms): 2,017 to 4,886 s each on 4 vCPUs (AMD EPYC, Intel Xeon).", "r²SCAN relaxation in our DFT code, 128 runs (166 atoms): 128 to 1,450 s each on 16 vCPUs (AMD EPYC, Intel Xeon).", "HSE06 single point in our DFT code, 4 runs (166 atoms): 413 to 630 s each on 16 vCPUs (AMD EPYC)."]}